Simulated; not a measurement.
{"formula": "Hf", "space_group": "P6_3/mmc", "property": "the elastic constants, and the bulk, shear and Young's moduli", "method": {"name": "small strains, starting from the crystal as relaxed in revPBE", "program": "our DFT code", "run_in": "revPBE", "as_run": ["Our DFT code strained the relaxed crystal, in revPBE."], "in_general": "The cell is strained slightly along each independent direction, its atoms are relaxed, and the elastic constants are read from the stresses, in the ground state's own method and magnetic order. The moduli are Hill's means for a dense polycrystal at 0 K. They say how a perfect crystal gives at first, and nothing of when it yields or breaks. Our DFT code, VASP or ABINIT gives the forces and stresses, and our own scripts fit the constants to them. Outside our DFT code they also relax the atoms, and they correct VASP's stress for its cutoff."}, "notes": ["Our DFT code strained the relaxed crystal, in revPBE."], "structure": {"cell": {"a": 3.225, "c": 5.101}, "sites": [["Hf", "2c", "1/3", "2/3", 0.25]], "relaxed_in": "revPBE", "starting_structure": "a measured one from the Crystallography Open Database"}, "values": {"bulk_modulus_in_GPa": 103, "shear_modulus_in_GPa": 56, "Young's_modulus_in_GPa": 142}, "notes_on_the_results": {"notes": ["Elastic constants in GPa (atoms relaxed under strains of about 2%, x along a and y in the plane of a and b): C₁₁ = 177, C₁₂ = 66.8, C₁₃ = 63.7, C₃₃ = 189, C₄₄ = 54.1.", "A polycrystal, by Hill's mean: bulk modulus 103 GPa, shear modulus 55.8 GPa, Young's modulus 142 GPa, Poisson's ratio 0.27."]}, "run_times": {"this_calculation": ["Our DFT code, revPBE relaxation in a fixed cell for the elastic constants, 2 runs (2 atoms, 10,000 k-points, 1 step): 7 s each on 4 vCPUs (AMD EPYC).", "Our DFT code, revPBE relaxation in a fixed cell for the elastic constants, 2 runs (2 atoms, 10,000 k-points, 3 steps): 22 to 25 s each on 16 vCPUs (AMD EPYC).", "Together these used 13 vCPU-minutes."]}}